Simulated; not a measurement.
{"formula": "Cs2Rb2V2O7", "space_group": "C2/m", "property": "band gap", "method": {"name": "HSE06, without phonons or spin–orbit coupling, but for the values that name the coupling", "program": "dft"}, "notes": ["Coordinates of k are in the reciprocal axes of the conventional cell."], "structure": {"cell": {"a": 10.864, "b": 6.494, "c": 7.719, "beta": 103.21}, "sites": [["Cs", "4i", 0.3263, 0, 0.2964], ["Rb", "2a", 0, 0, 0], ["Rb", "2c", 0, 0, 0.5], ["V", "4i", 0.3703, 0, 0.8033], ["O", "2b", 0, 0.5, 0], ["O", "4i", 0.2272, 0, 0.8525], ["O", "8j", 0.1114, 0.2876, 0.3139]], "relaxed_in": "r²SCAN", "starting_structure": "a calculated one from the Open Quantum Materials Database"}, "values": {"band_gap_eV": 5.13, "gap_type": "indirect", "valence_top_at": "Γ", "conduction_bottom_at": "zone-boundary point k = (1, 0, 0)", "least_direct_gap_eV": 5.24, "least_direct_gap_at": "Γ", "band_gap_with_spin_orbit_eV": 5.13}, "ground_state": {"method": "r²SCAN", "program": "dft", "energy_above_hull_meV_per_atom": 0, "band_gap_eV": 3.93, "magnetic_order": "none"}, "notes_on_the_results": {"notes": ["Spin–orbit coupling doesn't change the gap in r²SCAN on this structure, and so is taken not to change HSE06's."], "on_the_method": {"known_error": "In our tests on 35 oxides of early transition metals to which it gave over 4 eV, HSE06's gap was always wider than the measured one, mostly an edge of absorption, by 1.0 eV on average."}}, "run_times": {"this_property": ["HSE06 single point with band energies (13 atoms, 18 k-points, bands at 5 k-points): 14 s on 16 vCPUs (Intel Xeon).", "r²SCAN+SOC single point with band energies (13 atoms, 36 k-points, with a search for the band edges over many further k-points): 16 s on 16 vCPUs (Intel Xeon).", "Together these used 8.0 vCPU-minutes.", "Of these, the runs added for a study of the band edges with spin–orbit coupling (methods run: r²SCAN+SOC) used 4.3 vCPU-minutes.", "A calculation may also rest on runs that weren't added for it."]}}